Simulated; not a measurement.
{"formula": "Fe3O2F4", "space_group": "C2", "property": "band gap and magnetic moments under pressure", "method": {"name": "r²SCAN+U (U = 2.5 eV on Fe), from cells of slightly less and more volume with the shape and atoms relaxed, at 0 K", "program": "dft", "known_error": "In our tests of r²SCAN on nine mostly stiff crystals without moments, the gap's dE/d ln V was on average 1.0 eV from the measured one and its dE/dP 7 meV per GPa, though a soft crystal's error per GPa can be many times that, and those tests say nothing of a magnet's slopes."}, "notes": ["The remaining notes are on the crystal's structure and ground state.", "In our tests on five chlorides and bromides, the gap in r²SCAN with a U was up to 1.5 eV too narrow. We have tested no fluoride, whose gap may be several eV too narrow.", "r²SCAN+U can choose the wrong magnetic order, or give one to a crystal that really has none."], "caution": "Some of these results are doubtful; see the notes after them.", "structure": {"cell": {"a": 9.219, "b": 6.452, "c": 7.547, "beta": 114.46}, "sites": [["Fe", "2a", 0, 0, 0], ["Fe", "2b", 0, 0.0087, 0.5], ["Fe", "4c", 0.1554, 0.5023, 0.1595], ["Fe", "4c", 0.168, 0.4661, 0.6676], ["O", "2a", 0, 0.2938, 0], ["O", "2a", 0, 0.7016, 0], ["O", "4c", 0.1706, 0.172, 0.6661], ["F", "4c", 0.0686, 0.487, 0.3612], ["F", "4c", 0.0893, 0.9858, 0.2956], ["F", "4c", 0.1655, 0.7796, 0.6622], ["F", "4c", 0.2271, 0.9913, 0.0222]], "relaxed_in": "r²SCAN+U (U = 2.5 eV on Fe)", "starting_structure": "a calculated one from the Materials Project"}, "values": {"gap_slope_with_pressure_meV_per_GPa": -3.2, "gap_slope_with_log_volume_eV": 0.46, "least_direct_gap_slope_with_log_volume_eV": 0.46, "log_moment_slope_with_log_volume": 0.12, "hydrostatic_bulk_modulus_GPa": 142}, "ground_state": {"method": "r²SCAN+U", "program": "dft", "energy_above_hull_meV_per_atom": 36, "band_gap_eV": 0.81, "magnetic_order": "ferrimagnetic"}, "notes_on_the_results": {"notes": ["With 2% less and more volume (steps of 0.02 in ln V), and the shape and atoms relaxed, in the same magnetic order, the pressure changes by +2.97 and −2.69 GPa, which is a bulk modulus of 142 GPa. Each 1% of volume changes a by 0.36%, b by 0.30% and c by 0.41%, and the angles too.", "The r²SCAN+U gap changes by −7 meV when squeezed and by +11 meV when stretched, so dE/d ln V is 0.46 eV and dE/dP is −3.2 meV per GPa.", "The gap stays direct, so the least direct gap has nearly the same slope.", "The integral of the spin density's size, which is 1.45 μB per atom, changes by −0.23% when squeezed and by +0.23% when stretched, so d ln m/d ln V is 0.12. The net moment doesn't change.", "A slope of under 1 eV in the volume is within the method's error, so even its sign is unsure."]}, "run_times": {"this_property": ["r²SCAN+U relaxation in a fixed cell, 7 runs (18 atoms, 196 k-points, spin-polarised): from 19 s (1 step) to 2.1 min (5 steps) on 16 vCPUs, summing to 8.3 min.", "r²SCAN+U single point with band energies, 3 runs (18 atoms, 196 k-points, spin-polarised): from 19 s (bands at 63 k-points) to 26 s (bands at 61 k-points) on 16 vCPUs (AMD EPYC), summing to 64 s.", "Together these used 2.5 vCPU-hours."]}}